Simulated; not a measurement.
{"formula": "NaPaF5", "space_group": "C2/c", "property": "effective masses", "method": {"name": "r²SCAN without spin–orbit coupling or phonons, as the bare bands' conductivity masses, averaged over each edge's carriers at 300 K", "program": "The DFT code and BoltzTraP2 26.3.1"}, "notes": ["A carrier's mass is the harmonic mean over directions.", "The distance to the next band is the least at one k-point, among the states within 0.1 eV of the edge.", "The moments are held in their order, which a real crystal may have lost at 300 K. Another order, even of nearly the same energy, can halve or double a heavy mass.", "Values are capped at 50 mₑ. A heavier mass is only rough, and the interpolation's noise can make it far too light.", "In reality an actinide's 5f bands are much changed by spin–orbit coupling and by correlation, which are left out, so the figures for any edge that is made of them are only a rough guide.", "Coordinates of k are in the reciprocal axes of the conventional cell.", "The remaining notes are on the crystal's structure and ground state.", "Few compounds of Pa have been made, so a missing competing phase is likelier than usual.", "A partly filled 5f shell has several states in r²SCAN, and a calculation can end in one that is up to 0.1 eV per atom above the lowest, with another gap and another ranking of the magnetic orders.", "r²SCAN puts the filled 5f levels of protactinium too high and the empty ones too low, so the real gap may be much wider than r²SCAN's, as it was by 1.5 to 2 eV in our tests of three dioxides.", "With spin–orbit coupling a gap in r²SCAN is usually too narrow, so it needn't be nearer the real one than the gap without.", "r²SCAN can choose the wrong magnetic order, or give one to a crystal that really has none."], "caution": "Some of these results are doubtful; see the notes after them.", "values": {"electron_mass_mₑ": "over 50", "electron_masses_by_direction_mₑ": {"along c": "over 50", "along b": "over 50", "normal to the bc plane": "over 50"}, "electron_density_of_states_mass_mₑ": 50, "effective_density_of_conduction_states_at_300_K_per_cm3": 8.8e+21, "conduction_bottom_at": "Γ", "distance_to_the_next_conduction_band_of_its_spin_eV": 0.01, "hole_mass_mₑ": "over 50", "hole_masses_by_direction_mₑ": {"at 8° from c": "over 50", "along b": "over 50", "at 8° from the normal to the bc plane": "over 50"}, "hole_density_of_states_mass_mₑ": 42, "effective_density_of_valence_states_at_300_K_per_cm3": 6.9e+21, "valence_top_at": "zone-boundary point k = (0, 0, 0.5)", "distance_to_the_next_valence_band_of_its_spin_eV": "over 3"}, "structure": {"cell": {"a": 9.448, "b": 7.254, "c": 7.819, "beta": 113.02}, "sites": [["Na", "4a", 0, 0, 0], ["Pa", "4e", 0, 0.4422, 0.25], ["F", "4e", 0, 0.1378, 0.25], ["F", "8f", 0.0094, 0.3298, 0.9594], ["F", "8f", 0.2449, 0.4495, 0.3635]], "relaxed_in": "r²SCAN", "starting_structure": "a calculated one from the Alexandria database"}, "ground_state": {"method": "r²SCAN", "program": "dft", "energy_above_hull_meV_per_atom": 61, "magnetic_order": "antiferromagnetic"}, "notes_on_the_results": {"notes": ["Electrons, whose edge lies at Γ: 150 mₑ along c, 3200 along b and 5900 normal to the bc plane, with a harmonic mean of 420. Their density-of-states mass, with all bands and valleys, is 49.9 mₑ. At the edge's own wavevector, the next band of its spin lies 0.02 eV higher. Among the states within 0.1 eV of the edge, that vertical distance falls to about 0.01 eV.", "The valence band comes within 0.02 eV of its top at Γ too.", "Holes, whose edge lies at the zone-boundary point k = (0, 0, 0.5): 3200 mₑ at 8° from c, 3400 along b and 13000 at 8° from the normal to the bc plane, with a harmonic mean of 4400. Their band comes within 0.02 eV of that edge at Γ, where the gap counts as direct. Their density-of-states mass, with all bands and valleys, is 42.2 mₑ. At the edge's own wavevector, the next band of its spin lies 5.49 eV lower. Among the states within 0.1 eV of the edge, that vertical distance falls to about 5.22 eV.", "The gap of these bands, 1.33 eV, is well under HSE06's, 3.51, so their edges may be other states than the real ones, or have other shapes.", "The remaining notes are on the crystal's structure and ground state.", "The ground state's moments on protactinium are the spins alone, without the orbital moments that spin–orbit coupling brings. The real moments on protactinium, and their order, may be quite different, or they may vanish."], "on_the_method": {"known_error": "We have no test on magnets or on bands as narrow as its electrons' and holes', whose masses depend strongly on the functional, and whose real carriers often hop as small polarons."}}, "run_times": {"this_property": ["r²SCAN single point with band energies, 5 runs (14 atoms, 144 k-points, spin-polarised): from 10 s (bands at 1 k-point) to 1.7 min (bands at 320 k-points) on 16 vCPUs, summing to 3.3 min.", "BoltzTraP2, band interpolation and Boltzmann transport (14 atoms, 10 bands, 139 irreducible k-points): 5 s on 4 vCPUs (AMD EPYC).", "Together these used 54 vCPU-minutes."]}}